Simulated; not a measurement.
{"formula": "CeMo2SbO9", "space_group": "C2/c", "property": "band gap and magnetic moments under pressure", "method": {"name": "r²SCAN+U (U = 1 eV on Ce and 2.7 eV on Mo), from cells of slightly less and more volume with the shape and atoms relaxed, at 0 K", "program": "dft", "known_error": "In our tests of r²SCAN on nine mostly stiff crystals without moments, the gap's dE/d ln V was on average 1.0 eV from the measured one and its dE/dP 7 meV per GPa, though a soft crystal's error per GPa can be many times that, and those tests say nothing of a magnet's slopes."}, "notes": ["The slopes leave out spin–orbit coupling, which can change them.", "The remaining notes are on the crystal's structure and ground state.", "In our tests on UO₂, CeO₂ and CeF₃, the gap in r²SCAN+U was about 1 to 3 eV too narrow (against the measured gaps in Chen and Kaltsoyannis, J. Phys. Chem. C 126, 11426, 2022; Lukens et al., Chemical Science, 2023; and Itoh et al., Journal of Luminescence, 2009).", "r²SCAN+U can choose the wrong magnetic order, or give one to a crystal that really has none."], "caution": "The crystal's structure or ground state is in some doubt; see the notes after the results.", "structure": {"cell": {"a": 13.158, "b": 14.568, "c": 10.949, "beta": 123.57}, "sites": [["Ce", "4e", 0, 0.124, 0.25], ["Ce", "4e", 0, 0.6754, 0.25], ["Mo", "8f", 0.1543, 0.1058, 0.0284], ["Mo", "8f", 0.2488, 0.186, 0.6984], ["Sb", "8f", 0.134, 0.4864, 0.5369], ["O", "8f", 0.0178, 0.443, 0.5986], ["O", "8f", 0.0773, 0.0181, 0.9027], ["O", "8f", 0.0848, 0.2107, 0.9424], ["O", "8f", 0.1224, 0.2634, 0.2796], ["O", "8f", 0.1438, 0.0874, 0.1808], ["O", "8f", 0.1431, 0.1609, 0.5137], ["O", "8f", 0.1831, 0.2637, 0.7582], ["O", "8f", 0.1918, 0.4076, 0.9292], ["O", "8f", 0.2049, 0.4209, 0.1971]], "relaxed_in": "r²SCAN+U (U = 1 eV on Ce and 2.7 eV on Mo)", "starting_structure": "a calculated one from the Materials Project"}, "values": {"gap_slope_with_pressure_meV_per_GPa": -124, "gap_slope_with_log_volume_eV": 5.31, "least_direct_gap_slope_with_log_volume_eV": 5.26, "log_moment_slope_with_log_volume": -0.05, "hydrostatic_bulk_modulus_GPa": 42.8}, "ground_state": {"method": "r²SCAN+U", "program": "dft", "energy_above_hull_meV_per_atom": 11, "band_gap_eV": 1.22, "band_gap_with_spin_orbit_eV": 1.17, "magnetic_order": "ferromagnetic", "kind_of_order_is_decided_in_this_method": false}, "notes_on_the_results": {"notes": ["With 2% less and more volume (steps of 0.02 in ln V), and the shape and atoms relaxed, in the same magnetic order, the pressure changes by +0.88 and −0.83 GPa, which is a bulk modulus of 42.8 GPa. Each 1% of volume changes a by 0.17%, b by 0.38% and c by 0.32%, and the angles too.", "The r²SCAN+U gap changes by −104 meV when squeezed and by +109 meV when stretched, so dE/d ln V is 5.31 eV and dE/dP is −124.1 meV per GPa.", "The least direct gap changes by −103 meV when squeezed and by +107 meV when stretched, so its dE/d ln V is 5.26 eV and its dE/dP is −122.8 meV per GPa.", "The integral of the spin density's size, which is 0.08 μB per atom, changes by +0.11% when squeezed and by −0.10% when stretched, so d ln m/d ln V is −0.05. The net moment doesn't change.", "The remaining notes are on the crystal's structure and ground state.", "The magnetic order is undecided, since the lowest states are too close to rank with confidence."]}, "run_times": {"this_property": ["r²SCAN+U relaxation in a fixed cell, 9 runs (52 atoms, 48 k-points, spin-polarised): from 17 min (10 steps) to 67 min (9 steps) on 16 vCPUs, summing to 5.3 h.", "r²SCAN+U single point with band energies, 3 runs (52 atoms, 48 k-points, bands at 48 k-points, spin-polarised): 4.2 to 19 min each on 16 vCPUs, summing to 29 min.", "Together these used 92 vCPU-hours."]}}